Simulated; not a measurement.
{"formula": "CaMnCuC", "space_group": "P4/nmm", "property": "magnetic moments under pressure", "method": {"name": "r²SCAN, from cells of slightly less and more volume with the shape and atoms relaxed, at 0 K", "program": "dft", "known_error": "In our tests of r²SCAN on three strongly magnetic metals, the net moment's fall with pressure was within 12% of the measured one in two of them, but three times too small in YFe₂, and in 29 crystals whose d ln m/d ln V was 1 or more, another meta-GGA found no magnetic order in half, and typically differed by a factor of two in the rest."}, "notes": ["The remaining notes are on the crystal's structure and ground state.", "r²SCAN can give a metal moments that are too large, or that the real one lacks, and can choose the wrong order."], "caution": "The crystal's structure or ground state is in some doubt; see the notes after the results.", "structure": {"origin_choice": 2, "cell": {"a": 3.41, "c": 10.182}, "sites": [["Ca", "2c", 0.25, 0.25, 0.2531], ["Mn", "2a", 0.75, 0.25, 0], ["Cu", "2b", 0.75, 0.25, 0.5], ["C", "2c", 0.25, 0.25, 0.8982]], "relaxed_in": "r²SCAN", "starting_structure": "a calculated one from the Alexandria database"}, "values": {"log_moment_slope_with_log_volume": 0.65, "hydrostatic_bulk_modulus_GPa": 87.9}, "ground_state": {"method": "r²SCAN", "program": "dft", "energy_above_hull_meV_per_atom": 152, "magnetic_order": "ferromagnetic", "kind_of_order_is_decided_in_this_method": false}, "notes_on_the_results": {"notes": ["With 2% less and more volume (steps of 0.02 in ln V), and the shape and atoms relaxed, in the same magnetic order, the pressure changes by +1.83 and −1.69 GPa, which is a bulk modulus of 87.9 GPa. Each 1% of volume changes a by 0.27% and c by 0.46%.", "The integral of the spin density's size, which is 0.60 μB per atom, changes by −1.33% when squeezed and by +1.25% when stretched, so d ln m/d ln V is 0.65. The net moment changes by −0.028 and +0.026 μB per formula unit.", "The remaining notes are on the crystal's structure and ground state.", "The magnetic order is undecided, since the lowest states are too close to rank with confidence."]}, "run_times": {"this_property": ["r²SCAN relaxation in a fixed cell, 5 runs (8 atoms, 726 k-points, spin-polarised): from 10 s (1 step) to 38 s (4 steps) on 16 vCPUs (Intel Xeon), summing to 1.9 min."]}}